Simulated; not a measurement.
{"formula": "VNiP", "space_group": "Pnma", "property": "dilute substitutional solute", "of": {"solute": "Al"}, "method": {"name": "r²SCAN supercell, relaxed in a fixed cell and corrected for its strain", "program": "dft", "known_error": "In pure non-magnetic metals, plain r²SCAN missed 22 measured heats of solution by 0.13 eV on average and up to 0.5, 32 changes of volume by 0.6 Å³ and up to 3.8, with transition metals' the worst, and 18 bindings with a vacancy by 0.07 eV and up to 0.2, and all three heats at saturation were 0.3 to 0.7 eV too high; no compound was checked; no magnet was checked in this functional."}, "notes": ["One atom of Al took the place of one of P or V or Ni in an antiferromagnetic supercell of 96 atoms that repeats every 9.6 Å, and the atoms were relaxed in the fixed cell. Each of three unlike sites was calculated."], "caution": "The crystal's structure or ground state is in some doubt; see the notes after the results.", "structure": {"cell": {"a": 5.85, "b": 3.515, "c": 6.807}, "sites": [["V", "4c", 0.0273, 0.25, 0.1686], ["Ni", "4c", 0.1437, 0.25, 0.5649], ["P", "4c", 0.2654, 0.25, 0.8748]], "relaxed_in": "r²SCAN", "starting_structure": "a calculated one from the Materials Project"}, "values": {"replaces": "P", "heat_of_solution_from_its_element_eV": -0.2, "chemical_potential_of_the_replaced_atom_for_that_heat_from_its_element_eV": -1.81, "replaces_at_saturation": "V", "heat_of_solution_at_saturation_eV": 1.01, "change_of_volume_Å3_per_solute_atom": 3.6}, "ground_state": {"method": "r²SCAN", "program": "dft", "energy_above_hull_meV_per_atom": 0, "magnetic_order": "antiferromagnetic"}, "notes_on_the_results": {"notes": ["Its heat of solution on P is −0.20 eV, counted from fcc Al (space group Fm-3m), so dissolving it gives off heat. That is for the growth of the host that favours the solute most, with a chemical potential, counted from the element at 0 K, of −1.81 eV for P, in equilibrium with solid V₅Ni₄P₄ (structure by analogy) and solid VNi₃ from the Materials Project. The heat would be 0.11 eV on V and 0.86 eV on Ni, in the growth that favours each. So those differences needn't be site preferences. The Al prefers the site of P to that of V by 1.16 eV where the host is grown poorest in P, and the site of V to that of Ni by 0.74 eV where it is poorest in V or Ni. At saturation the heat on V is 1.01 eV, with chemical potentials, counted from the elements at 0 K, of −0.87 eV for Al and −1.39 eV for V, in equilibrium with solid NiAl from the Materials Project, solid AlP from the Materials Project and solid Ni₂P from Alexandria. That heat depends on how stable solid Ni₂P really is, for which only a predicted structure was used. The higher the heat at saturation, the less dissolves.", "With the Al on P, relaxing moves the nearest atoms: 4 Ni by 0.08 Å outwards on average; 5 V by 0.07 Å outwards on average. The Al ends 0.03 Å off the site, and as nearest neighbours has 4 Ni at 2.31 Å and 5 V at 2.52 to 2.61 Å. By the cell's stress and the host's bulk modulus, each atom of Al would swell the crystal by 3.6 Å³, or 31% of a mean atom's volume. The Al itself has next to no moment. The cell has a net moment of 0.39 μB.", "On V the Al would change the volume by +2.1 Å³, and has 5 P at 2.50 to 2.60 Å, 6 Ni at 2.62 to 2.74 Å and 2 V at 2.91 Å. On Ni it would change the volume by +4.3 Å³, and has 4 P at 2.34 to 2.37 Å, 2 Ni at 2.52 Å and 6 V at 2.64 to 2.76 Å.", "No site between the atoms was calculated. Each cell was relaxed again after the Al had been pushed 0.3 Å off its place, so that no symmetry could hold it. That gained no more than 0.02 eV. A lower form may still have been missed. Zero-point motion and the entropy of vibrations are left out.", "The remaining notes are on the crystal's structure and ground state.", "Only some starts reach its moments, and DFT often gives such a metal moments that the real one lacks, so this one's may not be real."]}, "run_times": {"this_property": ["Choice of a supercell: 2 s on 16 vCPUs (AMD EPYC).", "r²SCAN single point (24 atoms, 576 k-points, spin-polarised): 30 s on 16 vCPUs (AMD EPYC 9R45).", "r²SCAN single point, 2 runs (24 atoms, 576 k-points, spin-polarised): 72 s to 2.0 min each on 16 vCPUs (Intel Xeon).", "r²SCAN single point, 3 runs (96 atoms, 144 k-points, spin-polarised): 13 to 20 min each on 32 vCPUs (Intel Xeon), summing to 47 min.", "r²SCAN relaxation in a fixed cell, 9 runs (96 atoms, 16 k-points, spin-polarised): from 4.3 min to 15 min (both of those: 5 steps) on 16 vCPUs (Intel Xeon), summing to 63 min.", "Together these used 43 vCPU-hours.", "Its runs, timed or not, include those on the perfect crystal, but not any shared ones behind its elements' energies and its competing phases."]}}